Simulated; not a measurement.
{"series": "Displacing P, bonded to 4 Ga, in GaP (zinc blende structure)", "what_changes": "the kick's direction (indexed in cubic axes)", "about": "These values are gathered from the members' own records, and the series may have further members that aren't given here. A pair of members is compared in the methods that have both. The methods disagree on it if two put it in opposite orders, each by more than any stated margin, and it's otherwise too close to tell if one is within that margin. Signs are counted likewise. A percentage is null where the mean size is within the margin. Agreement between methods doesn't show that they're right.", "quantities": [{"quantity": "the threshold displacement energy for any lasting damage, in eV", "methods_and_checks": ["Molecular dynamics in r²SCAN, in VASP, from rest, in cells of about 140 to 200 atoms. The damage may be among any of the crystal's elements, and not only the struck one. In tetrahedral semiconductors this method passed its check against measurements. It sets r²SCAN's least threshold for a vacancy and an interstitial, over 10 to 16 directions, against one study's least threshold for each atom, as measured by irradiation with electrons: Si in Si, 10.4 against 12.9 eV (−19%, Loferski and Rappaport, Phys. Rev. 111, 432 (1958)); Ge in Ge, 9.52 against 14.5 eV (−34%, Loferski and Rappaport, Phys. Rev. 111, 432 (1958)); C in diamond, 31.1 against 35 eV (−11%, Phys. Rev. B 14, 3690 (1976)); C in SiC (3C), 18 against 21 eV (−14%, Limoge, C. R. Physique 9, 370 (2008)); As in GaAs, 10.4 against 10 eV (+4%, Barry et al., IEEE Trans. Nucl. Sci. 37, 1726 (1990)); P in InP, 10.4 against 8 eV (+30%, Massarani and Bourgoin, Phys. Rev. B 34, 2470 (1986)); Ga in GaN, 23.7 against 19 eV (+25%, IEEE Trans. Nucl. Sci. (2002)). The median error is 19%, against a pass mark of 25%. Of the 13 pairs whose measured values differ by a factor of 1.5 or more, 11 are in the right order, against a mark of 80%, and the error in their log ratios is 32% of those ratios' size, against a mark of 50%. Our rule for an empty site was changed after InP's first results had been seen. That is 7 of the 14 atoms that were planned, and the rest were left out for their cost and their little use in chips. Indium in InP wasn't among them, as its two measurements disagree (3 to 4 eV, and 6.7), but our 10.4 eV is at least 55% over both, and with 6.7 the pairs' order would just miss its mark. Our damage may be among any element and has to last only a picosecond or less, whereas a measurement is put down to one element, and sees only defects that last far longer."], "members": [{"member": "about 3° off [1 0 0], 52° from pointing at a bonded neighbour", "r²SCAN": 12.5}, {"member": "about 3° off [1 1 1], 68° from pointing at a bonded neighbour", "note": "In this direction the damage was watched three times as long as in others, since that of one kick had healed, or seemed to change, after the usual time.", "r²SCAN": 13.7}, {"member": "about 3° off [−1 −1 −1], 3° from pointing at a bonded neighbour", "note": "The site that is emptied is one of Ga. At 13.1 eV a Ga–P distance fell to 1.59 Å, where these PAW files put two free atoms' energy 0.5 eV (4% of the kick) over that with all electrons. At 14.3 eV a Ga–P distance fell to 1.57 Å, where these PAW files put two free atoms' energy 0.6 eV (4% of the kick) over that with all electrons.", "r²SCAN": 13.7}, {"member": "about 3° off [1 1 0], 33° from pointing at a bonded neighbour", "r²SCAN": 15.0}, {"member": "random direction 1, along [−0.2 −1 −0.57], 29° from pointing at a bonded neighbour", "note": "At 20.6 eV the total energy drifted by -0.7 eV, or 4% of the kick. ", "r²SCAN": 19.7}, {"member": "random direction 2, along [−0.08 −1 −0.75], 33° from pointing at a bonded neighbour", "r²SCAN": 19.7}, {"member": "random direction 3, along [0.32 −0.48 1], 26° from pointing at a bonded neighbour", "note": "At 39.1 eV the total energy drifted by -1.3 eV, or 3% of the kick.", "r²SCAN": 37.4}, {"member": "random direction 4, along [1 0.08 0.09], 55° from pointing at a bonded neighbour", "r²SCAN": 15.0}, {"member": "random direction 5, along [0.75 0.4 1], 54° from pointing at a bonded neighbour", "note": "The damage at 14.3 eV lies in a narrow window, since the next stronger kick that was tried, 17.2 eV, left none.", "r²SCAN": 13.7}, {"member": "random direction 6, along [0.17 −1 0.01], 48° from pointing at a bonded neighbour", "r²SCAN": 16.4}]}, {"quantity": "the threshold displacement energy for a vacancy and an interstitial, in eV", "methods_and_checks": ["Molecular dynamics in r²SCAN, in VASP, from rest, in cells of about 140 to 200 atoms. The damage may be among any of the crystal's elements, and not only the struck one. In tetrahedral semiconductors this method passed its check against measurements. It sets r²SCAN's least threshold for a vacancy and an interstitial, over 10 to 16 directions, against one study's least threshold for each atom, as measured by irradiation with electrons: Si in Si, 10.4 against 12.9 eV (−19%, Loferski and Rappaport, Phys. Rev. 111, 432 (1958)); Ge in Ge, 9.52 against 14.5 eV (−34%, Loferski and Rappaport, Phys. Rev. 111, 432 (1958)); C in diamond, 31.1 against 35 eV (−11%, Phys. Rev. B 14, 3690 (1976)); C in SiC (3C), 18 against 21 eV (−14%, Limoge, C. R. Physique 9, 370 (2008)); As in GaAs, 10.4 against 10 eV (+4%, Barry et al., IEEE Trans. Nucl. Sci. 37, 1726 (1990)); P in InP, 10.4 against 8 eV (+30%, Massarani and Bourgoin, Phys. Rev. B 34, 2470 (1986)); Ga in GaN, 23.7 against 19 eV (+25%, IEEE Trans. Nucl. Sci. (2002)). The median error is 19%, against a pass mark of 25%. Of the 13 pairs whose measured values differ by a factor of 1.5 or more, 11 are in the right order, against a mark of 80%, and the error in their log ratios is 32% of those ratios' size, against a mark of 50%. Our rule for an empty site was changed after InP's first results had been seen. That is 7 of the 14 atoms that were planned, and the rest were left out for their cost and their little use in chips. Indium in InP wasn't among them, as its two measurements disagree (3 to 4 eV, and 6.7), but our 10.4 eV is at least 55% over both, and with 6.7 the pairs' order would just miss its mark. Our damage may be among any element and has to last only a picosecond or less, whereas a measurement is put down to one element, and sees only defects that last far longer."], "members": [{"member": "about 3° off [1 0 0], 52° from pointing at a bonded neighbour", "r²SCAN": 12.5}, {"member": "about 3° off [1 1 1], 68° from pointing at a bonded neighbour", "note": "In this direction the damage was watched three times as long as in others, since that of one kick had healed, or seemed to change, after the usual time.", "r²SCAN": 13.7}, {"member": "about 3° off [−1 −1 −1], 3° from pointing at a bonded neighbour", "note": "The site that is emptied is one of Ga. At 13.1 eV a Ga–P distance fell to 1.59 Å, where these PAW files put two free atoms' energy 0.5 eV (4% of the kick) over that with all electrons. At 14.3 eV a Ga–P distance fell to 1.57 Å, where these PAW files put two free atoms' energy 0.6 eV (4% of the kick) over that with all electrons.", "r²SCAN": 13.7}, {"member": "about 3° off [1 1 0], 33° from pointing at a bonded neighbour", "r²SCAN": 18.0}, {"member": "random direction 1, along [−0.2 −1 −0.57], 29° from pointing at a bonded neighbour", "note": "At 20.6 eV the total energy drifted by -0.7 eV, or 4% of the kick. ", "r²SCAN": 41.0}, {"member": "random direction 2, along [−0.08 −1 −0.75], 33° from pointing at a bonded neighbour", "r²SCAN": 19.7}, {"member": "random direction 3, along [0.32 −0.48 1], 26° from pointing at a bonded neighbour", "note": "The site that is emptied is one of Ga. At 39.1 eV the total energy drifted by -1.3 eV, or 3% of the kick.", "r²SCAN": 41.0}, {"member": "random direction 4, along [1 0.08 0.09], 55° from pointing at a bonded neighbour", "r²SCAN": 15.0}, {"member": "random direction 5, along [0.75 0.4 1], 54° from pointing at a bonded neighbour", "note": "The damage at 14.3 eV lies in a narrow window, since the next stronger kick that was tried, 17.2 eV, left none.", "r²SCAN": 18.0}, {"member": "random direction 6, along [0.17 −1 0.01], 48° from pointing at a bonded neighbour", "r²SCAN": 16.4}]}, {"quantity": "the energy stored in the relaxed damage that the weakest damaging kick leaves, in eV", "methods_and_checks": ["Single points in VASP, without spin, on the damage that r²SCAN's molecular dynamics left, relaxed in r²SCAN. The members' damage may be of different kinds. These energies haven't been checked against measurements."], "members": [{"member": "about 3° off [1 0 0], 52° from pointing at a bonded neighbour", "r²SCAN": 7.65, "PBEsol": 6.71, "RPBE": 7.14, "HSE06": 7.57}, {"member": "about 3° off [1 1 1], 68° from pointing at a bonded neighbour", "note": "In this direction the damage was watched three times as long as in others, since that of one kick had healed, or seemed to change, after the usual time.", "r²SCAN": 7.45, "PBEsol": 6.38, "RPBE": 6.5, "HSE06": 7.51}, {"member": "about 3° off [−1 −1 −1], 3° from pointing at a bonded neighbour", "note": "The site that is emptied is one of Ga. At 13.1 eV a Ga–P distance fell to 1.59 Å, where these PAW files put two free atoms' energy 0.5 eV (4% of the kick) over that with all electrons. At 14.3 eV a Ga–P distance fell to 1.57 Å, where these PAW files put two free atoms' energy 0.6 eV (4% of the kick) over that with all electrons.", "r²SCAN": 6.43, "PBEsol": 5.56, "RPBE": 5.65, "HSE06": 6.54}, {"member": "about 3° off [1 1 0], 33° from pointing at a bonded neighbour", "r²SCAN": 4.31, "PBEsol": 3.74, "RPBE": 3.9, "HSE06": 4.34}, {"member": "random direction 1, along [−0.2 −1 −0.57], 29° from pointing at a bonded neighbour", "note": "At 20.6 eV the total energy drifted by -0.7 eV, or 4% of the kick. "}, {"member": "random direction 2, along [−0.08 −1 −0.75], 33° from pointing at a bonded neighbour", "r²SCAN": 7.32, "PBEsol": 6.25, "RPBE": 6.34, "HSE06": 7.38}, {"member": "random direction 3, along [0.32 −0.48 1], 26° from pointing at a bonded neighbour", "note": "At 39.1 eV the total energy drifted by -1.3 eV, or 3% of the kick.", "r²SCAN": 5.31, "PBEsol": 4.58, "RPBE": 4.82, "HSE06": 5.36}, {"member": "random direction 4, along [1 0.08 0.09], 55° from pointing at a bonded neighbour", "r²SCAN": 7.65, "PBEsol": 6.71, "RPBE": 7.14, "HSE06": 7.58}, {"member": "random direction 5, along [0.75 0.4 1], 54° from pointing at a bonded neighbour", "note": "The damage at 14.3 eV lies in a narrow window, since the next stronger kick that was tried, 17.2 eV, left none.", "r²SCAN": 3.68, "PBEsol": 3.21, "RPBE": 3.35, "HSE06": 3.7}, {"member": "random direction 6, along [0.17 −1 0.01], 48° from pointing at a bonded neighbour", "r²SCAN": 7.84, "PBEsol": 6.92, "RPBE": 7.26, "HSE06": 7.83}]}]}